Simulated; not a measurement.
{"formula": "ScZrAu2", "space_group": "P4/mmm", "property": "relaxed structure and formation energy", "method": {"name": "r²SCAN", "program": "our DFT code", "known_error": "On alloys and other crystals with few anions or none in our tests, it missed measured formation enthalpies by 0.05 eV per atom and volumes by 1.5% on average. Its competing phases and elements may have used any of our builds. Put on one zero, their energies agreed within 0.13 meV per atom in nine of ten, but about one magnetic run in fifty ended in another state."}, "notes": ["A learned potential took the relaxation's first steps, and DFT finished it. No distortion of lower symmetry was looked for, except any that an order of spins or orbitals brings, so the crystal may be unstable against one.", "The values with spin–orbit coupling rest on a further run, with no atom moved and the spins started along c. All the others leave it out. In our tests on six compounds, our DFT code and VASP differed by 0.01 eV per atom on average in the coupling's effect on the formation energy.", "The hull is built from a list of measured and predicted phases of these elements, in the same method. Most of those were relaxed by a learned potential and then loosely by DFT, which in a few left the potential's cell as it was.", "In our tests the cohesive energies of 22 transition metals missed by 0.4 eV per atom on average, and a compound carries its elements' errors in proportion.", "The states at the Fermi level are averaged over about 0.1 eV.", "The formation energy is relative to hcp Sc (ferromagnetic in r²SCAN, unlike the real metal; the moments lower that metal by about 40 meV per Sc atom), ω-Zr (lower in r²SCAN than its usual form) and fcc Au."], "caution": "Some of these results are doubtful; see the notes after them.", "structure": {"cell": {"a": 4.863, "c": 3.334}, "sites": [["Sc", "1a", 0, 0, 0], ["Zr", "1c", 0.5, 0.5, 0], ["Au", "2e", 0, 0.5, 0.5]], "relaxed_in": "r²SCAN", "before_relaxation": {"source": "a calculated one from the Alexandria database", "space_group": "P4/mmm", "cell": {"a": 4.909, "c": 3.326}, "sites": [["Sc", "1a", 0, 0, 0], ["Zr", "1c", 0.5, 0.5, 0], ["Au", "2e", 0, 0.5, 0.5]]}}, "values": {"formation_energy_eV_per_atom": -0.662, "energy_above_hull_meV_per_atom": 68, "cohesive_energy_eV_per_atom": 4.8, "band_gap_eV": 0.0, "states_at_fermi_level_per_eV_per_atom": 0.93, "unenhanced_sommerfeld_coefficient_mJ_per_K2_per_mol_of_atoms": 2.18, "density_g_per_cm3": 11.16, "volume_Å3_per_atom": 19.72, "magnetic_order": "antiferromagnetic", "kind_of_order_is_decided_in_this_method": true, "net_moment_μB_per_formula_unit": 0.0, "formation_energy_with_spin_orbit_eV_per_atom": -0.696, "band_gap_with_spin_orbit_eV": 0.0, "states_at_fermi_level_with_spin_orbit_per_eV_per_atom": 0.92, "dimensions_of_bonding": 3, "is_polar": false, "nearest_neighbours_Å": {"Sc–Au": 2.95, "Zr–Au": 2.95}, "neighbours": {"Sc": "8 Au at 2.95 Å, 2 Sc at 3.33 Å and 4 Zr at 3.44 Å", "Zr": "8 Au at 2.95 Å, 2 Zr at 3.33 Å and 4 Sc at 3.44 Å", "Au": "4 Sc at 2.95 Å, 4 Zr at 2.95 Å and 6 Au (2 at 3.33 and 4 at 3.44 Å)"}, "lowest_mixture_of_other_formulas": [{"formula": "Sc3ZrAu4", "space_group": "Cm", "share_of_atoms": 0.667, "formation_energy_eV_per_atom": -0.795, "structure_is_from": "our own calculations"}, {"formula": "ZrAu", "space_group": "P4/nmm", "share_of_atoms": 0.333, "formation_energy_eV_per_atom": -0.599, "structure_is_by_analogy": true}], "energy_above_that_mixture_meV_per_atom": 68}, "notes_on_the_results": {"notes": ["Another structure of this formula, one built by analogy with a form of ScZrSi₂, in space group Amm2, lies 56 meV per atom below the crystal. That structure has a formation energy of −0.718 eV per atom and 20.2 Å³ per atom, and is listed with 4 atoms in its primitive cell. On its own mesh of k-points, that structure's gap is zero in r²SCAN.", "DFT often gives a metal weak moments that the real one lacks, so this one's may not be real."]}, "run_times": {"relaxation_and_ground_state": ["The learned potential PET-MAD, first guess at the structure, which DFT may not use (4 atoms): 11 s on 4 vCPUs (AMD EPYC).", "Our DFT code, r²SCAN single point, 8 runs: from 8 s (4 atoms, 384 k-points, light settings) to 21 s (8 atoms, 192 k-points, spin-polarised, light settings) on 4 vCPUs (Intel Xeon), summing to 1.9 min.", "Our DFT code, r²SCAN single point (8 atoms, 1,300 k-points, spin-polarised): 32 s on 16 vCPUs (Intel Xeon).", "Our DFT code, r²SCAN relaxation (4 atoms, 448 k-points, spin-polarised, 4 steps): 19 s on 4 vCPUs (Intel Xeon).", "Our DFT code, r²SCAN relaxation (4 atoms, 2,600 k-points, spin-polarised, 5 steps): 29 s on 16 vCPUs (Intel Xeon).", "Our DFT code, r²SCAN single point with band energies (8 atoms, 1,300 k-points, bands at 158 k-points, spin-polarised): 49 s on 16 vCPUs (Intel Xeon).", "Our DFT code, r²SCAN single point with density of states (8 atoms, 108 k-points, 864-point k-mesh for the density of states, spin-polarised): 14 s on 16 vCPUs (Intel Xeon).", "Our DFT code, r²SCAN+SOC single point with density of states (8 atoms, 108 k-points, 864-point k-mesh for the density of states): 36 s on 16 vCPUs (Intel Xeon).", "Together these used 52 vCPU-minutes."]}}